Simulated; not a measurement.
{"formula": "SrRh6Sn3Si", "space_group": "P-6m2", "property": "relaxed structure and formation energy", "method": {"name": "r²SCAN", "program": "dft", "known_error": "On alloys and other crystals with few anions or none in our tests, it missed measured formation enthalpies by 0.05 eV per atom and volumes by 1.5% on average. Its competing phases and elements may have used any of our builds. Put on one zero, their energies agreed within 0.13 meV per atom in nine of ten, but about one magnetic run in fifty ended in another state."}, "notes": ["A learned potential took the relaxation's first steps, and DFT finished it. No distortion of lower symmetry was looked for, except any that an order of spins or orbitals brings, so the crystal may be unstable against one.", "The values with spin–orbit coupling rest on a further run, with no atom moved. All the others leave it out.", "The hull is built from a list of measured and predicted phases of these elements, in the same method. Most of those were relaxed by a learned potential and then loosely by DFT, which in a few left the potential's cell as it was.", "In our tests the cohesive energies of 22 transition metals missed by 0.4 eV per atom on average, and a compound carries its elements' errors in proportion.", "The states at the Fermi level are averaged over about 0.1 eV.", "A label such as Rh1 counts that element's sites, in the structure's order.", "The formation energy is relative to fcc Sr (ferromagnetic in r²SCAN, unlike the real metal; the moments lower that metal by about 8 meV per Sr atom), fcc Rh, grey Sn and diamond Si.", "Our list of phases has no other structure of this formula, so none was compared.", "r²SCAN puts grey tin, the reference for Sn, about 0.1 eV per atom too far below white tin, the metal (against the real difference in Mehl et al., arXiv:2010.07168). So a metal's formation energy can be about 0.1 eV too high for each Sn atom, as our fit to measured intermetallics also finds, with a wide scatter. That changes its energy above the hull only where elemental Sn is a competing phase."], "structure": {"cell": {"a": 7.486, "c": 3.955}, "sites": [["Sr", "1a", 0, 0, 0], ["Rh", "3j", 0.5208, 0.4792, 0], ["Rh", "3k", 0.2118, 0.7882, 0.5], ["Sn", "3k", 0.8037, 0.1963, 0.5], ["Si", "1c", "1/3", "2/3", 0]], "relaxed_in": "r²SCAN", "before_relaxation": {"source": "a guess, made by putting other elements into another crystal's structure, and relaxing or resizing it with learned potentials", "space_group": "P-6m2", "cell": {"a": 7.48, "c": 3.952}, "sites": [["Sr", "1a", 0, 0, 0], ["Rh", "3j", 0.5215, 0.4785, 0], ["Rh", "3k", 0.2125, 0.7875, 0.5], ["Sn", "3k", 0.8048, 0.1952, 0.5], ["Si", "1c", "1/3", "2/3", 0]]}}, "values": {"formation_energy_eV_per_atom": -0.638, "energy_above_hull_meV_per_atom": 0, "cohesive_energy_eV_per_atom": 5.08, "band_gap_eV": 0.0, "states_at_fermi_level_per_eV_per_atom": 0.53, "unenhanced_sommerfeld_coefficient_mJ_per_K2_per_mol_of_atoms": 1.25, "density_g_per_cm3": 9.42, "volume_Å3_per_atom": 17.45, "magnetic_order": "none", "formation_energy_with_spin_orbit_eV_per_atom": -0.635, "band_gap_with_spin_orbit_eV": 0.0, "states_at_fermi_level_with_spin_orbit_per_eV_per_atom": 0.53, "dimensions_of_bonding": 3, "is_polar": false, "nearest_neighbours_Å": {"Rh–Si": 2.43, "Rh–Sn": 2.65, "Sr–Sn": 3.22}, "neighbours": {"Sr": "6 Sn at 3.22 Å and 6 Rh at 3.38 Å", "Rh1": "1 Si at 2.43 Å, 4 Sn at 2.70 Å and 4 Rh at 2.91 Å", "Rh2": "2 Si at 2.53 Å, 2 Sn at 2.65 Å, 6 Rh (2 at 2.73 and 4 at 2.91 Å) and 2 Sr at 3.38 Å", "Sn": "6 Rh (2 at 2.65 and 4 at 2.70 Å), 2 Sn at 3.08 Å and 2 Sr at 3.22 Å", "Si": "9 Rh (3 at 2.43 and 6 at 2.53 Å)"}, "shortest_distances_of_other_pairs_Å": {"Sr–Sr": 3.96, "Si–Si": 3.96}, "lowest_mixture_of_other_formulas": [{"formula": "SrRh3Sn2", "space_group": "P6/mmm", "share_of_atoms": 0.545, "formation_energy_eV_per_atom": -0.601, "structure_is_from": "Alexandria"}, {"formula": "Rh2Si", "space_group": "Pnma", "share_of_atoms": 0.273, "formation_energy_eV_per_atom": -0.748, "structure_is_from": "the Materials Project"}, {"formula": "RhSn", "space_group": "Pnma", "share_of_atoms": 0.182, "formation_energy_eV_per_atom": -0.488, "structure_is_by_analogy": true}], "energy_above_that_mixture_meV_per_atom": -18}, "notes_on_the_results": {"notes": ["The RhSn in the mixture lies 27 meV per atom below a measured form, which is in space group P2_13 (COD 1538742).", "The relaxed crystal is itself among the listed phases, one built by analogy with a form of SrRh₆SiAs₃.", "No lower state came from starting with parallel spins."]}, "run_times": {"relaxation_and_ground_state": ["The learned potential PET-MAD, first guess at the structure, which DFT may not use (11 atoms): 13 s on 4 vCPUs (AMD EPYC).", "r²SCAN single point, 5 runs (11 atoms): from 13 s (225 k-points, light settings) to 30 s (637 k-points) on 4 vCPUs (AMD EPYC), summing to 1.9 min.", "r²SCAN relaxation (11 atoms, 250 k-points, 5 steps): 12 s on 16 vCPUs (AMD EPYC).", "r²SCAN single point with band energies (11 atoms, 270 k-points, bands at 128 k-points): 17 s on 16 vCPUs (AMD EPYC).", "r²SCAN single point with density of states (11 atoms, 128 k-points, 1,024-point k-mesh for the density of states): 30 s on 4 vCPUs (AMD EPYC).", "r²SCAN+SOC single point with density of states (11 atoms, 128 k-points, 1,024-point k-mesh for the density of states): 39 s on 16 vCPUs (AMD EPYC).", "Together these used 29 vCPU-minutes."]}}